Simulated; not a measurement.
{"formula": "RbYO2", "space_group": "R-3m", "property": "point defect", "of": {"defect": "Ba on Rb's site"}, "method": {"name": "r²SCAN supercell at one k-point, searched from several starting structures in PBEsol, corrected for its size, and set against HSE06's band edges", "program": "VASP 6.6.1, with our DFT code for the band edges and the permittivity, and pydefect 0.10.1 for the correction"}, "notes": ["Charges from +1 to −3 were calculated, in a supercell of 48 atoms whose images lie 9.7 Å apart. There, at one mean-value k-point, away from Γ, VASP relaxed 20 defect structures with PBEsol, and then, with r²SCAN, the best at each charge that the defect held. A relaxation stops, often at its first step in the second functional, once it is predicted to gain under 4 meV more in the first or 8 meV in the second, and that gain is counted. One that runs out of steps may have up to 50 meV left. The size correction (after Kumagai and Oba) uses a static permittivity of 9.9 to 16.1 by axis.", "The remaining notes are on the crystal's structure and ground state.", "The gap in r²SCAN is typically 20 to 30% too narrow, by our tests."], "caution": "Some of these results are doubtful; see the notes after them.", "values": {"host_band_gap_eV": 5.16, "stable_charges": [1, 0], "further_charges_may_be_stable": true, "transition_levels": [{"charges": "+1/0", "above_valence_band_eV": null, "below_conduction_band_eV": null}], "formation_energy_with_fermi_level_at_valence_band_top_eV": {"+1": -2.78, "0": null}, "formation_energy_with_fermi_level_in_mid_gap_eV": -0.2, "growth_for_these_energies": {"favours_the_defect": "most", "chemical_potentials_from_elements_at_0_K_eV": {"Ba": -1.46, "Rb": 0.0}, "in_equilibrium_with": ["elemental Rb", "solid BaY₂O₄ from the Materials Project"]}, "unpaired_electrons": {"+1": 0, "0": 1}}, "structure": {"cell": {"a": 3.482, "c": 19.517}, "sites": [["Rb", "3a", 0, 0, 0], ["Y", "3b", 0, 0, 0.5], ["O", "6c", 0, 0, 0.2253]], "relaxed_in": "r²SCAN", "starting_structure": "a calculated one from the Materials Project"}, "ground_state": {"method": "r²SCAN", "program": "our DFT code", "energy_above_hull_meV_per_atom": 0, "magnetic_order": "none"}, "notes_on_the_results": {"notes": ["Aligned by the mean electrostatic potential, HSE06's valence-band top lies 0.74 eV below r²SCAN's, and its conduction-band bottom 0.28 eV above r²SCAN's, whose gap is 4.14 eV with the supercell's settings. Unless it is said below, a deep level stays put while those edges move, so its depth changes by that edge's shift.", "It isn't known whether the defect can turn negative.", "At a charge of +1, it has 6 O at 2.79 Å and 6 Rb at 3.55 to 3.58 Å, where Rb had 6 O at 2.91 Å and 6 Rb at 3.48 Å. At a charge of 0 the defect has the localised electron. 36% of its orbital is on one Ba. The Ba's 6 bonds to O, of 2.79 Å, lengthen by between 0.05 and 0.10 Å.", "The following capture's numbers are only for information, and aren't settled, since the energy of one of its two charges isn't. At a charge of 0 the defect can capture a hole from the valence-band top, which frees 4.41 eV. The atoms then move, by 1.6 amu^½ Å in mass-weighted distance, and give 0.66 eV to phonons, so the emission peaks at 3.75 eV. Of that relaxation, 0.43 eV is the correction for the cell's size, mostly for the ions' polarisation beyond it. The motion and its forces are only those within the cell. By the forces that set off that motion, the phonons' mean energy is 46 meV, and so the Huang–Rhys factor is 14. That makes the band 0.41 eV wide at half its height in the cold, and 0.49 eV at 300 K. The two states' parabolas cross 5.3 eV up, which is the classical barrier to capture without light. Any error in HSE06's gap passes into these energies.", "At a charge of −1 the extra electrons spread widely from each of the search's usual starting structures that settled in PBEsol, whose conduction band lies too low. So four distorted starting structures were relaxed again at a k-point where that band lies 0.29 eV higher. The lowest structure that kept those electrons localised gave no such state back at the usual k-point, with its atoms held. A DX centre isn't ruled out.", "At a charge of 0 the electron is loosely trapped. In our tests such ones came out up to 1.1 eV deeper than in HSE06, so that charge's energy and levels aren't settled.", "These numbers aren't settled, and are only for information. With the Fermi level at the valence-band top, the formation energy came out at 1.63 eV at a charge of 0. A localised carrier's energy is from an orbital of the distorted cell without it, and moves with its band edge from r²SCAN to HSE06. Counted from the valence-band top, the runs put the level (+1/0) at 4.41 eV.", "O₂ is taken as no richer than at 1000 K and 1 bar, and all else is at 0 K. With the Fermi level less than 2.78 eV above the valence-band top its energy is below zero, so it would form until it had pushed the Fermi level back.", "Only the nearest neighbours are listed, so longer bonds may be left out. HSE06 often makes so wide a gap too narrow, by a few tenths of an eV or, in the widest, by over 2 eV, so levels may lie further from one edge or both than is given, and one just inside the true gap may be missed. The edges' error also passes into the formation energies of charged states, and of those with a shallow or localised carrier.", "Another form of this crystal is 2 meV per atom lower, so this one may be unstable to a distortion that this supercell can't hold."], "on_the_method": {"known_error": "Twenty donors' levels were 0.15 eV from measured ones on average, but the seven deeper than 0.1 eV were 0.4 off and the worst 1.4; formation energies were 0.5 eV off for Schottky and Frenkel pairs, nearly all in halides, and a like calculation of neutral oxygen vacancies was 0.8 eV off."}}, "run_times": {"this_property": ["Our DFT code, r²SCAN single point (4 atoms, 196 k-points): 5 s on 4 vCPUs (AMD EPYC).", "Our DFT code, HSE06 single point with band energies (4 atoms, 81 k-points, bands at 2 k-points): 13 s on 16 vCPUs (AMD EPYC).", "Our DFT code, r²SCAN single point with band energies (4 atoms, 432 k-points, bands at 4 k-points): 6 s on 4 vCPUs (AMD EPYC).", "Our DFT code, r²SCAN DFPT Γ-point phonons, permittivity and Born charges with their ground state (4 atoms, 196 k-points, further k-points of its own for the field's response): 11 s on 4 vCPUs (AMD EPYC 9R45).", "pydefect, finite-size charge corrections, 30 runs: 2 to 3 s each on 4 vCPUs, summing to 65 s.", "Its runs, timed or not, include those on the perfect crystal, and any on an element, but not those behind its hull of competing phases."]}}